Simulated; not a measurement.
{"formula": "UPu3P4", "space_group": "Pm-3m", "property": "orbital make-up of the electronic states", "method": {"name": "r²SCAN, with Löwdin's projections of the states", "program": "our DFT code", "known_error": "In our tests on 61 crystals, our DFT code and VASP agreed within 0.05 eV on a centre and 1 point on a share nine times in ten, but another choice of orbitals often changes a share by 10 to 60% of itself, and typically moves a centre by 0.1 eV, or by 0.3 for an early metal's d and 0.7 for a metal's p."}, "notes": ["Our DFT code projects the states on free atoms' orbitals, made orthogonal by Löwdin's method, and our own script averages over energy, so counts and shares are approximate.", "A shell's centre is the mean energy of the middle 80% of its filled states, over all its element's atoms, and its marks are the means around their 10% and 90% points. Its count includes its share of the bonds, so a formally empty shell has one too.", "Energies are from the Fermi level, and states are counted down to −12 eV, or −17 for U 6d, Pu 6d and P 3p. A shell may have gaps between its marks, so its centre is a mean and needn't be a level. Weight in a distant band can pull a mark far out, and the centre too.", "In reality the 5f states of U and Pu are much changed by spin–orbit coupling and by correlation, which are left out, so their figures are only a rough guide.", "Densities of states are of both spins, and are converged to about 5%, except beside narrow peaks and in dips. Those at the Fermi level are averaged over about 0.1 eV, so beside a steep edge they take in its tail.", "The rest of the states lies in shells that aren't named, such as most elements' outer s, or in no orbital, as between the atoms. Most metals' empty p shells aren't projected on, so their neighbours' counts and shares take in part of that weight.", "The d shells of U and Pu are wide enough to take in part of the neighbours' states, so their weight in the filled states and at the Fermi level can be too high.", "The remaining notes are on the crystal's structure and ground state.", "A partly filled 5f shell has several states in r²SCAN, and a calculation can end in one that is up to 0.1 eV per atom above the lowest, with another gap and another ranking of the magnetic orders. In our tests, r²SCAN's volumes for metals with moments on uranium, plutonium or americium ran from 6% too small to 15% too large.", "The ground state's moments on uranium and plutonium are the spins alone, without the orbital moments that spin–orbit coupling brings. The real moments on uranium and plutonium, and their order, may be quite different, and in many such metals they vanish.", "r²SCAN can give a metal moments that are too large, or that the real one lacks, and can choose the wrong order."], "caution": "The crystal's structure or ground state is in some doubt; see the notes after the results.", "values": {"filled_shells": {"U 6d": {"electrons_per_atom": 2.6, "centre_eV": null, "lower_mark_eV": null, "upper_mark_eV": -0.5}, "U 5f": {"electrons_per_atom": 2.8, "centre_eV": -0.62, "lower_mark_eV": -2.3, "upper_mark_eV": -0.2}, "Pu 6d": {"electrons_per_atom": 2.4, "centre_eV": null, "lower_mark_eV": null, "upper_mark_eV": -0.8}, "Pu 5f": {"electrons_per_atom": 5.2, "centre_eV": -1.16, "lower_mark_eV": -2.2, "upper_mark_eV": -0.2}, "P 3p": {"electrons_per_atom": 3.5, "centre_eV": -2.46, "lower_mark_eV": -3.8, "upper_mark_eV": -1.5}}, "states_at_the_fermi_level_per_eV_per_atom": 0.82, "mean_states_per_eV_per_atom_in_ranges_from_the_fermi_level": {"−1.5 to 0 eV": 1.38, "−0.3 to 0 eV": 1.34, "0 to 0.3 eV": 0.72, "0 to 1.5 eV": 1.09}, "shares_at_the_fermi_level_percent": {"Pu 5f": 65, "U 5f": 21, "Pu 6d": 6, "P 3p": 4, "U 6d": 3, "the rest": 1}, "states_at_the_fermi_level_per_eV_per_atom_of_its_element": {"U 6d": 0.21, "U 5f": 1.4, "Pu 6d": 0.14, "Pu 5f": 1.42, "P 3p": 0.058}}, "structure": {"cell": {"a": 5.724}, "sites": [["U", "1a", 0, 0, 0], ["Pu", "3c", 0, 0.5, 0.5], ["P", "1b", 0.5, 0.5, 0.5], ["P", "3d", 0.5, 0, 0]], "relaxed_in": "r²SCAN", "starting_structure": "a calculated one from the Alexandria database"}, "ground_state": {"method": "r²SCAN", "program": "our DFT code", "energy_above_hull_meV_per_atom": 0, "magnetic_order": "antiferromagnetic"}, "notes_on_the_results": {"notes": ["Part of U 6d lies far down, among the s bands, which pull its lower mark down to −9.2 eV, and can pull its centre too, which comes out at −3.01 eV, so neither is given as a value.", "Part of Pu 6d lies far down, among the s bands, which pull its lower mark down to −9.8 eV, and can pull its centre too, which comes out at −3.36 eV, so neither is given as a value.", "Within 1.5 eV of the Fermi level the density of states, per eV and atom and averaged over about 0.1 eV, is highest (1.97) at +0.45 eV. It stays above half of that from +0.23 to +0.58 eV. Within 1.5 eV of the Fermi level it is lowest (0.40) at +0.10 eV.", "The remaining notes are on the crystal's structure and ground state.", "In its magnetic order, a distortion strains the crystal by up to 1.1%, which is averaged out in the structure that is given.", "DFT can miss strong correlation in the 5f bands of uranium and plutonium, so the real states at the Fermi level may be quite different.", "Spin–orbit coupling takes the ground state's density of states at the Fermi level from 0.82 to 1.01 per eV per atom. So large a change may come from a sharp peak, and is then unreliable."]}, "run_times": {"this_property": ["Our DFT code, r²SCAN single point with density of states (32 atoms, 6×6×6 k-mesh, 10×10×10 k-mesh for the density of states, spin-polarised): 8.1 min on 16 vCPUs (Intel Xeon)."]}}